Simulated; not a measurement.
{"formula": "K2HgZn2H6", "space_group": "P-1", "property": "spin–orbit splittings at the band edges", "method": {"name": "r²SCAN with spin–orbit coupling", "program": "dft", "known_error": "In our tests on 11 semiconductors with no atom heavier than tellurium, r²SCAN's split-off energies were typically 5% under the measured ones (in Carrier and Wei, arXiv:cond-mat/0403409), while its gaps are usually too narrow, and its spin splittings have had only one test against measurement (Sakano et al., arXiv:1205.3005)."}, "notes": ["The bands, and so the gap, were made self-consistent with spin–orbit coupling, with no atom moved.", "The crystal has an inversion, which with time reversal keeps every level twofold, so no band's spins are split.", "Coordinates of k are in the reciprocal axes of the conventional cell.", "The remaining notes are on the crystal's structure and ground state.", "The gap in r²SCAN is typically 20 to 30% too narrow, by our tests.", "With spin–orbit coupling a gap in r²SCAN is usually too narrow, so it needn't be nearer the real one than the gap without."], "values": {"r²SCAN_gap_without_the_coupling_eV": 3.13, "r²SCAN_gap_with_the_coupling_eV": 2.99, "valence_top_at": "near k = (−0.1, 0.06, 0.21)", "conduction_bottom_at": "zone-boundary point k = (0.5, 0, −0.5)", "valence_spin_splitting_meV": 0, "valence_spin_splitting_coefficient_α_eV_Å": 0, "conduction_spin_splitting_meV": 0, "conduction_spin_splitting_coefficient_α_eV_Å": 0}, "structure": {"cell": {"a": 5.16, "b": 6.45, "c": 6.972, "alpha": 100.78, "beta": 103.69, "gamma": 106.96}, "sites": [["K", "2i", 0.4395, 0.7022, 0.2588], ["Hg", "1a", 0, 0, 0], ["Zn", "2i", 0.1739, 0.6394, 0.6653], ["H", "2i", 0.1784, 0.4218, 0.4621], ["H", "2i", 0.2054, 0.5369, 0.8576], ["H", "2i", 0.3809, 0.8659, 0.6492]], "relaxed_in": "r²SCAN", "starting_structure": "a calculated one from the Alexandria database"}, "ground_state": {"method": "r²SCAN", "program": "dft", "energy_above_hull_meV_per_atom": 47, "magnetic_order": "none"}, "notes_on_the_results": {"notes": ["Without the coupling, neither edge is a threefold level that lies clear of the other bands, so no split-off energy is given."]}, "run_times": {"this_property": ["r²SCAN+SOC single point with band energies (11 atoms, 60 k-points, with a search for the band edges over many further k-points): 10 s on 16 vCPUs (Intel Xeon)."]}}